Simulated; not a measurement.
{"material": "amorphous Nb₅₃La₄₇ oxide", "nominal_atomic_percent": {"La": 15.51, "Nb": 17.49, "O": 67.0}, "how_its_cells_were_made": "The learned potential PET-MAD-S 1.6 cooled 6 melts of about 101 atoms (starting temperature 3700 to 4300 K) at 80 to 94 K/ps, with its pressure corrected to DFT's, to 45% of their starting temperature, and then to 300 K in a few ps. VASP, in r²SCAN+rVV10 without spin, then relaxed each glass's atoms and volume at 0 K. Springs kept the hot anions from pairing. So fast a quench leaves more disorder than a real glass has, and the composition may really crystallise or unmix.", "cells": 6, "density": {"method": "The volume that VASP's r²SCAN+rVV10 gave after the learned potential's quench.", "known_error": "It was 4% from the measured density (root mean square) in 45 oxide glasses and dense films.", "g_per_cm3": 5.46}, "thermal_conductivity": {"method": "Calculated by the harmonic theory of Allen and Feldman, in r²SCAN+rVV10 without spin, by our plane-wave PAW DFT code. That relaxed each cell's atoms again at its volume, to 0.003 eV/Å, and found its force constants by perturbation theory, at 500 eV and Γ. They were interpolated to 4×4×4 wavevectors, with the long-ranged forces of the Born charges. A mode's diffusivity sums its couplings to the others by the heat flux, and we gave that sum's delta function a Gaussian's standard deviation of 0.94 to 1.1 meV, which is four spacings of the lower half of the modes. The modes have Bose–Einstein statistics, and the structure is frozen at every temperature. Anharmonicity, the long free paths of sound waves, any electrons' heat and a film's interfaces are left out.", "known_error": "It usually reads low, and it failed its check on films. For about 55 bulk oxide glasses at room temperature, it gave a median 0.8 of the measured value, and 0.65 to 1.1 for eight in ten. About a quarter of those were measured as diffusivities, which we multiplied by our own heat capacities. For 19 oxide and nitride films the median was 0.8 too, but that range was 0.5 to 1.6, and it predicted the changes between one laboratory's films no better than assuming none. In–Zn and In–Ga–Zn oxides read 0.45 to 0.75, and no oxide of Hf or Zr could be checked. Other temperatures are nearly unchecked, and the cold values can be much lower still, as Si₃N₄'s was at 100 K.", "numerical_tests": "In tests on three to fourteen oxide cells each, other k-points, a higher cutoff or HSE06 moved the value at 300 K by under 2%. Twice the atoms moved Al₂O₃'s by 2%, and SiO₂'s by −1 ± 8%. VASP's force constants, with our own sum, agreed within 3% in two cells.", "cautions": ["Some of these results are doubtful; see the notes after them."], "at_300_k_w_per_m_k": 0.69, "its_standard_error_over_the_cells": 0.02, "by_cell_at_300_k_w_per_m_k": {"1": 0.716, "2": 0.723, "3": 0.712, "4": 0.593, "5": 0.712, "6": 0.686}, "thermal_diffusivity_at_300_k_mm2_per_s": 0.316, "by_temperature_w_per_m_k": {"100 K": 0.375, "150 K": 0.497, "200 K": 0.584, "250 K": 0.646, "300 K": 0.69, "400 K": 0.747, "500 K": 0.778, "600 K": 0.797}, "notes_on_the_results": {"cautions": ["In cells 2 and 4, some interpolated modes away from Γ are imaginary, and are left out."]}}, "minimum_thermal_conductivity": {"method": "Cahill and Pohl's formula, for comparison, with the speeds of sound from Voigt's averages of VASP's r²SCAN+rVV10 elastic constants. For those a learned potential proposed how the ions follow a strain.", "known_error": "For about 75 oxides and nitrides, the value at 300 K was a median 1.0 times the measured one, and 0.7 to 1.6 for eight in ten. Such cells' Young's moduli average about a fifth under the measured ones, so the speeds are probably a tenth low.", "longitudinal_and_transverse_speeds_km_per_s": [4.67, 2.36], "at_300_k_w_per_m_k": 0.8, "at_high_temperature_w_per_m_k": 0.87}, "thermodynamics": {"method": "Our harmonic sums over the same r²SCAN+rVV10 modes of our DFT code, at constant volume.", "known_error": "They weren't checked against measurements. They leave out anharmonicity, expansion, the glass transition and the configurational entropy.", "heat_capacity_j_per_g_k": {"100 K": 0.184, "150 K": 0.264, "200 K": 0.324, "250 K": 0.367, "300 K": 0.399, "400 K": 0.44, "500 K": 0.463, "600 K": 0.477}, "vibrational_entropy_at_300_k_j_per_k_and_mole_of_atoms": 22.1, "zero_point_energy_mev_per_atom": 63.9}, "vibrations": {"method": "Our sums over the same harmonic r²SCAN+rVV10 modes and Allen–Feldman diffusivities of our DFT code, with the cells pooled. A participation ratio is 1 where all atoms share a mode's energy equally.", "known_error": "They weren't checked against measurements. In four cells of various glasses, VASP's wavenumbers agreed within about 5 cm⁻¹ (root mean square). So small a cell describes the lowest band poorly, and overstates a localised mode's participation ratio.", "columns": ["per cent of the modes", "their mean diffusivity in mm²/s", "per cent of the conductivity at 300 K", "their mean participation ratio at Γ", "per cent of the infrared intensity at Γ, by the Born charges of every cell"], "by_wavenumber_per_cm": {"0 to 50": [2.8, 0.7, 7.8, 0.19, 0.2], "50 to 100": [9.3, 0.46, 17.3, 0.24, 1.3], "100 to 150": [10.5, 0.372, 15.5, 0.33, 4.1], "150 to 200": [10.1, 0.305, 11.8, 0.41, 6.2], "200 to 250": [9.3, 0.257, 8.8, 0.41, 5.7], "250 to 300": [8.5, 0.258, 7.8, 0.39, 7.4], "300 to 350": [7.8, 0.263, 6.9, 0.37, 8.9], "350 to 400": [7.6, 0.263, 6.3, 0.35, 9.7], "400 to 450": [5.6, 0.26, 4.3, 0.29, 6.2], "450 to 500": [4.3, 0.214, 2.5, 0.22, 5.5], "500 to 550": [3.7, 0.209, 1.9, 0.18, 7.0], "550 to 600": [3.9, 0.231, 2.0, 0.2, 11.4], "600 to 650": [3.9, 0.288, 2.3, 0.24, 10.9], "650 to 700": [3.3, 0.303, 1.8, 0.24, 7.5], "700 to 750": [2.5, 0.366, 1.5, 0.23, 3.3], "750 to 800": [2.5, 0.274, 1.0, 0.2, 2.0], "800 to 850": [3.1, 0.132, 0.5, 0.13, 1.8], "850 to 900": [1.1, 0.071, 0.1, 0.06, 0.7], "900 to 950": [0.1, 0.012, 0.0, 0.03, 0.1]}}, "dielectric_response": {"method": "Perturbation theory in r²SCAN+rVV10 by our DFT code, on a shifted 2×2×2 mesh, with the ions' part from the harmonic modes at Γ. One soft mode can dominate that part in a cell, so these are medians over every cell.", "known_error": "These weren't themselves checked against measurements. In 356 oxide cells both constants were a median 2% above those of a method in VASP, whose static constant erred by about 25% against measured oxides. That one was 1.6 to 1.8 times too high for five of nine films with much La or Zr, and only 0.4 to 0.6 of the four highest measured constants, those of Nb₂O₅, SrTa₂O₆, LaLuO₃ and a bismuth borate.", "electronic_dielectric_constant": 4.36, "static_dielectric_constant": 22.8, "mean_born_charges_e": {"La": 4.4, "Nb": 5.41, "O": -2.43}}, "run_times": ["r²SCAN+rVV10 relaxation, perturbation theory with a field and Allen–Feldman sums in our DFT code, 6 runs (97 to 103 atoms): 538 to 792 s each on 16 vCPUs (AMD EPYC)."]}